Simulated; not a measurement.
{"formula": "AgSeF5", "space_group": "Cc", "property": "spontaneous polarisation and its reversal", "method": {"name": "r²SCAN, by the Berry phase along a path from a relaxed non-polar structure, at 0 K", "program": "The DFT code, with our own scripts for that structure, the path, the branch and the barrier", "known_error": "In our tests on 22 ferroelectric phases, the polarisation at 0 K was typically 28% from the one measured at finite temperature and usually too high, by half or more in all five with barriers under 5 meV per atom. At worst it was 6.6 times the measured one in SrBi₂Ta₂O₉ and 3.5 times in Sn₂P₂S₆, or 1.9 and 2.3 times other published values, which we took up only after seeing those misses. No measurement tests the barrier or the field."}, "notes": ["The polarisation by this route is the change from the reference, a non-polar structure halfway to the reversed crystal, on the one branch that the Berry phase follows over 7 points of a path from there to the crystal, which are interpolated and not relaxed. It is the charge that this route carries, and one that moves other atoms, or turns whole molecules, can give another size or the opposite sign.", "The components add as vectors along the cell's oblique axes, and so aren't projections.", "The reference was relaxed with its symmetry held, and is given with its own axes, origin and order of sites.", "The reference is the top of the path. Another route could be easier.", "Of six far references that were found, DFT was given only the two that a learned potential, PET-OMat, chose after relaxing each itself. No value here is the potential's.", "The remaining notes are on the crystal's structure and ground state.", "r²SCAN puts Cu's and Ag's filled d levels too high, so such a compound's gap is typically 1 to 2 eV too narrow, and can close."], "caution": "Some of these results are doubtful; see the notes after them.", "values": {"spontaneous_polarisation_μC_per_cm2": null, "switching_barrier_upper_bound_meV_per_atom": 130, "polar_well_depth_upper_bound_meV_per_atom": 130, "ideal_switching_field_upper_bound_MV_per_cm": null, "polarisation_by_this_route_μC_per_cm2": 24.1, "its_components_along_the_axes_μC_per_cm2": {"a": -4.5, "c": -24.8}, "quanta_between_branches_μC_per_cm2": {"a": 61.9, "c": 68.9}, "shifts_along_the_polarisation_Å": {"Ag": 0.05, "Se": 0.04, "F1": -0.74, "F2": 0.01, "F3": -0.12, "F4": 0.55, "F5": 0.3}, "reference_band_gap_eV": 0.67, "reference_energy_above_the_crystal_meV_per_atom": 130, "reference_structure": {"space_group": "C2/c", "cell": {"a": 9.279, "b": 6.583, "c": 8.191, "beta": 115.13}, "sites": [["Ag", "4e", 0, 0.471, 0.25], ["Se", "4a", 0, 0, 0], ["F", "4e", 0, 0.0375, 0.25], ["F", "8f", 0.0359, 0.2851, 0.9969], ["F", "8f", 0.2206, 0.0479, 0.6111]]}}, "structure": {"cell": {"a": 7.794, "b": 6.174, "c": 8.667, "beta": 104.75}, "sites": [["Ag", "4a", 0, 0.0406, 0], ["Se", "4a", 0.0019, 0.4643, 0.7516], ["F", "4a", 0.1029, 0.4163, 0.5998], ["F", "4a", 0.0905, 0.2582, 0.2556], ["F", "4a", 0.2174, 0.3666, 0.8802], ["F", "4a", 0.3134, -0.05, 0.082], ["F", "4a", 0.4385, 0.3338, 0.222]], "relaxed_in": "r²SCAN", "starting_structure": "a calculated one from the Alexandria database"}, "ground_state": {"method": "r²SCAN", "program": "dft", "energy_above_hull_meV_per_atom": 9, "magnetic_order": "none"}, "notes_on_the_results": {"notes": ["The polarisation is given as this route's and not as the crystal's, since the route carries so little charge for its barrier that a field is unlikely to drive it.", "The shifts of the crystal's sites run from the reference to the crystal, and are measured from the mean of the F atoms. The largest shift in any direction is 0.89 Å, of F.", "No switching field is given, since that needs a clear barrier, and a polarisation that is sizeable and grows steadily all along the path.", "The path has a gap at every point that was calculated.", "The search went on to far references, which take a large shear, or a shift of over 1.2 Å for some atom or 0.56 Å as a root mean square. Their paths' values are printed only for comparison, since a real crystal may well not switch by so long a route.", "A far one, in space group Immm, lies 131 meV per atom above the crystal. Its unrelaxed path's barrier is 131 meV per atom, and it carries 24.1 μC/cm².", "The remaining notes are on the crystal's structure and ground state.", "The crystal's relaxation moved far from the starting structure.", "The crystal lies 9 meV per atom above another structure of this formula, one built by analogy with a form of TlTeF₅, in space group Pnma."]}, "run_times": {"this_property": ["r²SCAN relaxation, 9 runs (14 atoms): from 7 s (48 k-points, 2 steps) to 24 s (60 k-points, 20 steps) on 16 vCPUs (AMD EPYC), summing to 1.9 min.", "r²SCAN single point with band energies, 2 runs (14 atoms, 120 k-points): 10 s (bands at 61 k-points) and 11 s (bands at 161 k-points) on 16 vCPUs (AMD EPYC).", "r²SCAN single point with band energies, 3 runs: from 10 s (7 atoms, 192 k-points, bands at 35 k-points) to 18 s (7 atoms, 192 k-points, bands at 228 k-points) on 4 vCPUs (AMD EPYC), summing to 44 s.", "r²SCAN single point with Berry-phase polarisation, 17 runs (14 atoms, 245 k-points): 35 s to 1.7 min each on 16 vCPUs (AMD EPYC), summing to 14 min.", "The learned potential PET-OMat, screening of polarisation-switching paths (14 atoms, 6 paths): 52 s on 4 vCPUs (AMD EPYC).", "r²SCAN single point (7 atoms, 360 k-points): 16 s on 4 vCPUs (AMD EPYC).", "Together these used 4.6 vCPU-hours."]}}